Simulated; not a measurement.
{"formula": "Cu2CdSiSe4", "space_group": "Pmn2_1", "property": "self-trapping of a carrier as a small polaron", "of": {"carrier": "hole"}, "method": {"name": "r²SCAN supercell at one k-point, searched from several distortions in PBEsol, with the carrier's self-interaction avoided by taking its energy from an orbital of the distorted, neutral cell and its forces from a run with a twentieth of it", "program": "VASP 6.6.1, with our DFT code for the permittivities", "known_error": "In 34 cases in oxides and halides, of which only three were free holes, it agreed with measurement on whether a carrier traps itself."}, "notes": ["A starting distortion around a single atom was calculated for Cu and Se, and for no other element.", "Only a few of the crystal's bonds and sites were distorted, so a trap elsewhere isn't ruled out.", "The remaining notes are on the crystal's structure and ground state.", "r²SCAN puts Cu's and Ag's filled d levels too high, so such a compound's gap is typically 0.6 to 1.1 eV too narrow, and can close."], "structure": {"cell": {"a": 8.016, "b": 6.809, "c": 6.569}, "sites": [["Cu", "4b", 0.2521, 0.1755, 0], ["Cd", "2a", 0, 0.6514, 0.0052], ["Si", "2a", 0, 0.3218, 0.5073], ["Se", "2a", 0, 0.2924, 0.1576], ["Se", "2a", 0, 0.6474, 0.6003], ["Se", "4b", 0.2277, 0.1572, 0.635]], "relaxed_in": "r²SCAN", "starting_structure": "a calculated one from the Materials Project"}, "values": {"trapping_energy_eV": 0.0}, "ground_state": {"method": "r²SCAN", "program": "our DFT code", "energy_above_hull_meV_per_atom": 0, "magnetic_order": "none"}, "notes_on_the_results": {"notes": ["The supercell has 48 atoms, and its images lie 9.5 Å apart. In that cell, at one mean-value k-point, away from Γ, VASP relaxed seven starting distortions with PBEsol, in which none bound the hole, and then the likeliest of them with r²SCAN. In r²SCAN, at that k-point, the undistorted cell's highest filled orbital is 65% on Cu and 33% on Se, counting only what lies within spheres about the atoms.", "No self-trapped hole was found. From the likeliest starting structure it spread too far to count as localised in both functionals, even when the forces that it exerts on the atoms were artificially increased. So the trapping energy is given as 0. A large polaron, wider than the cell, isn't ruled out."]}, "run_times": {"this_property": ["Our DFT code, r²SCAN single point (16 atoms, 36 k-points): 22 s on 4 vCPUs (AMD EPYC).", "Our DFT code, r²SCAN DFPT Γ-point phonons, permittivity and Born charges with their ground state (16 atoms, 120 k-points, further k-points of its own for the field's response): 5.0 min on 16 vCPUs (AMD EPYC)."]}}